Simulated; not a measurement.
{"formula": "Li2Ga2GeS6", "space_group": "Fdd2", "property": "relaxed structure and formation energy", "method": {"name": "r²SCAN", "program": "dft", "known_error": "On compounds other than oxides and halides in our tests, it missed measured formation enthalpies by 0.06 eV per atom and volumes by 1.6% on average. Its competing phases and elements may have used any of our builds. Put on one zero, their energies agreed within 0.13 meV per atom in nine of ten, but about one magnetic run in fifty ended in another state."}, "notes": ["A learned potential took the relaxation's first steps, and DFT finished it. No distortion of lower symmetry was looked for, except any that an order of spins or orbitals brings, so the crystal may be unstable against one.", "The hull is built from a list of measured and predicted phases of these elements, in the same method. Most of those were relaxed by a learned potential and then loosely by DFT, which in a few left the potential's cell as it was.", "A label such as S1 counts that element's sites, in the structure's order.", "Our list of phases has no other structure of this formula, so none was compared.", "The gap in r²SCAN is typically 20 to 30% too narrow, by our tests."], "structure": {"cell": {"a": 12.245, "b": 22.861, "c": 6.861}, "sites": [["Li", "16b", 0.0824, 0.2035, 0], ["Ga", "16b", 0.1108, 0.1161, 0.5563], ["Ge", "8a", 0, 0, 0.2645], ["S", "16b", 0.0574, 0.427, 0.5796], ["S", "16b", 0.067, 0.3685, 0.1062], ["S", "16b", 0.1022, 0.2735, 0.692]], "relaxed_in": "r²SCAN", "before_relaxation": {"source": "a calculated one from the Materials Project", "space_group": "Fdd2", "cell": {"a": 12.333, "b": 23.038, "c": 6.888}, "sites": [["Li", "16b", 0.0836, 0.2019, 0], ["Ga", "16b", 0.1154, 0.1152, 0.5558], ["Ge", "8a", 0, 0, 0.2655], ["S", "16b", 0.0526, 0.4261, 0.578], ["S", "16b", 0.0624, 0.3686, 0.107], ["S", "16b", 0.1, 0.272, 0.6925]]}}, "values": {"formation_energy_eV_per_atom": -0.945, "energy_above_hull_meV_per_atom": 33, "cohesive_energy_eV_per_atom": 3.71, "band_gap_eV": 3.01, "gap_is_direct": false, "least_direct_gap_eV": 3.14, "density_g_per_cm3": 2.89, "volume_Å3_per_atom": 21.83, "magnetic_order": "none", "dimensions_of_bonding": 3, "is_polar": true, "nearest_neighbours_Å": {"Ge–S": 2.21, "Ga–S": 2.23, "Li–S": 2.5}, "neighbours": {"Li": "4 S at 2.50 to 2.70 Å [LiS₄, with angles of 85 to 140°]", "Ga": "4 S at 2.23 to 2.31 Å [GaS₄ tetrahedron, angles 104 to 116°]", "Ge": "4 S (2 at 2.21 and 2 at 2.25 Å) [GeS₄ tetrahedron, angles 104 to 114°]", "S1": "1 Ge at 2.21 Å, 1 Ga at 2.31 Å (Ge–S–Ga 102°) and 1 Li at 2.70 Å", "S2": "2 Ga at 2.23 and 2.24 Å (104° apart) and 1 Li at 2.50 Å", "S3": "1 Ge at 2.25 Å, 1 Ga at 2.30 Å (Ge–S–Ga 104°) and 2 Li at 2.66 and 2.67 Å"}, "shortest_distances_of_other_pairs_Å": {"Ga–Ge": 3.51, "Ga–Ga": 3.53, "Li–Ga": 3.66}, "lowest_mixture_of_other_formulas": [{"formula": "LiGaS2", "space_group": "Pna2_1", "share_of_atoms": 0.727, "formation_energy_eV_per_atom": -1.193, "structure_is_from": "the Materials Project"}, {"formula": "GeS2", "space_group": "P2_1/c", "share_of_atoms": 0.273, "formation_energy_eV_per_atom": -0.402, "structure_is_from": "the Materials Project"}], "energy_above_that_mixture_meV_per_atom": 33}, "measured": ["Measured: band gap 3.51 eV (orthorhombic, 300 K).", "Measured: band gap 3.36 eV (orthorhombic, approximate).", "Measured: band gap 3.65 eV."], "notes_on_the_results": {"notes": ["Through its 4 S, Li shares corners with 2 Li (Li–S–Li 116°), 5 Ga and 3 Ge. Through its 4 S, Ga shares corners with 5 Li, 2 Ga (Ga–S–Ga 104°) and 2 Ge. Through its 4 S, Ge shares corners with 6 Li and 4 Ga.", "The formation energy is relative to bcc Li, α-Ga, diamond Ge and orthorhombic S₈.", "The relaxed crystal is itself among the listed phases, one from the Materials Project, and the Materials Project or the COD lists a sample in its space group.", "No moments survive from a start with parallel spins.", "The band gap is indirect, from Γ to a point near k = (0, 0, 0.42). The least direct gap lies at Γ. Here k is in the reciprocal axes of the conventional cell."]}, "run_times": {"relaxation_and_ground_state": ["The learned potential PET-MAD, first guess at the structure, which DFT may not use (22 atoms): 10 s on 4 vCPUs (AMD EPYC).", "r²SCAN single point (22 atoms, 20 k-points, spin-polarised): 39 s on 4 vCPUs (AMD EPYC).", "r²SCAN single point (22 atoms, 96 k-points): 15 s on 16 vCPUs (AMD EPYC).", "r²SCAN relaxation (22 atoms, 20 k-points, 5 steps): 14 s on 16 vCPUs (AMD EPYC).", "r²SCAN single point with band energies (22 atoms, 20 k-points, bands at 33 k-points): 18 s on 16 vCPUs (AMD EPYC).", "r²SCAN single point with band energies (22 atoms, 20 k-points, bands at 12 k-points): 28 s on 4 vCPUs (AMD EPYC).", "Together these used 18 vCPU-minutes."]}}